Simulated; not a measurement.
{"formula": "CdThV2O8", "space_group": "I-4m2", "property": "effective masses", "method": {"name": "r²SCAN without spin–orbit coupling or phonons, as the bare bands' conductivity masses, averaged over each edge's carriers at 300 K", "program": "The DFT code and BoltzTraP2 26.3.1"}, "notes": ["A carrier's mass is the harmonic mean over directions.", "The distance to the next band is the least at one k-point, among the states within 0.1 eV of the edge.", "In reality an actinide's 5f bands are much changed by spin–orbit coupling and by correlation, which are left out, so the figures for any edge that is made of them are only a rough guide.", "The remaining notes are on the crystal's structure and ground state.", "In our tests on thirteen oxides of pentavalent V, the gap in r²SCAN was from 13% narrower than the measured one to 30% wider, and more often wider."], "caution": "Some of these results are doubtful; see the notes after them.", "structure": {"cell": {"a": 7.204, "c": 6.465}, "sites": [["Cd", "2a", 0, 0, 0], ["Th", "2c", 0, 0.5, 0.25], ["V", "2b", 0, 0, 0.5], ["V", "2d", 0, 0.5, 0.75], ["O", "8i", 0.1859, 0, 0.6632], ["O", "8i", 0.3183, 0, 0.0785]], "relaxed_in": "r²SCAN", "starting_structure": "a calculated one, made by putting other elements into a structure from the Materials Project or the Crystallography Open Database and relaxing it with the learned potential PET-OMat"}, "values": {"electron_mass_mₑ": 1.6, "electron_masses_by_direction_mₑ": {"in the ab plane": 1.6, "along c": 1.6}, "electron_density_of_states_mass_mₑ": 1.5, "effective_density_of_conduction_states_at_300_K_per_cm3": 4.7e+19, "conduction_bottom_at": "Γ", "distance_to_the_next_conduction_band_eV": 0.1, "hole_mass_mₑ": 4.9, "hole_masses_by_direction_mₑ": {"in the ab plane": 4.2, "along c": 7.2}, "hole_density_of_states_mass_mₑ": 7.1, "effective_density_of_valence_states_at_300_K_per_cm3": 4.8e+20, "valence_top_at": "Γ", "distance_to_the_next_valence_band_eV": 0.07}, "ground_state": {"method": "r²SCAN", "program": "dft", "energy_above_hull_meV_per_atom": 0, "magnetic_order": "none"}, "notes_on_the_results": {"on_the_method": {"known_error": "We have no test on bands as narrow as its holes', whose masses depend strongly on the functional, and whose real carriers often hop as small polarons."}}, "run_times": {"this_property": ["r²SCAN single point with band energies, 2 runs (12 atoms, 4×4×4 k-mesh): 8 s (bands at 17 k-points) and 20 s (bands at 40 k-points) on 4 vCPUs.", "r²SCAN single point with band energies, 3 runs (12 atoms, 4×4×4 k-mesh): from 9 s (bands at 198 k-points) to 14 s (bands at 320 k-points) on 16 vCPUs (AMD EPYC), summing to 35 s.", "BoltzTraP2, band interpolation and Boltzmann transport (12 atoms, 6 bands, 227 irreducible k-points): 6 s on 4 vCPUs (Intel Xeon).", "Together these used 12 vCPU-minutes."]}}